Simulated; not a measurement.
{"formula": "Ba2ScO3Br", "space_group": "P4/nmm", "property": "refractive index and optical absorption", "method": {"name": "r²SCAN by independent particles, moved to HSE06's gap, without excitons, local fields, phonons or spin–orbit coupling", "program": "dft", "known_error": "In our tests on 54 crystals with direct gaps over 1.2 eV, it missed the refractive index measured below the gap by 3% on average, while Abbe numbers were about a quarter too high, and absorption near the edge was often only half the measured."}, "notes": ["The remaining notes are on the crystal's structure and ground state.", "The gap in r²SCAN is typically 20 to 30% too narrow, by our tests."], "values": {"refractive_index_at_long_wavelengths": 1.93, "electronic_permittivity": 3.74, "refractive_index_at_589_nm": 1.97, "refractive_index_at_589_nm_by_polarisation": {"across c": 1.96, "along c": 1.99}, "birefringence_at_long_wavelengths": 0.031, "birefringence_at_589_nm": 0.034, "abbe_number": 38, "onset_of_direct_absorption_at_1_per_μm_eV": 5.67, "onset_above_band_gap_eV": 0.67, "onset_of_direct_absorption_at_10_per_μm_eV": 6.32, "direct_absorption_at_589_nm_per_μm": 0, "efficiency_of_an_ideal_solar_cell_0.5_μm_thick_by_direct_absorption_percent": 0.0}, "structure": {"origin_choice": 2, "cell": {"a": 4.219, "c": 15.51}, "sites": [["Ba", "2c", 0.25, 0.25, 0.0923], ["Ba", "2c", 0.25, 0.25, 0.3342], ["Sc", "2c", 0.25, 0.25, 0.7966], ["O", "2c", 0.25, 0.25, 0.923], ["O", "4f", 0.75, 0.25, 0.2232], ["Br", "2c", 0.25, 0.25, 0.5796]], "relaxed_in": "r²SCAN", "starting_structure": "a guess, made by putting other elements into another crystal's structure, and relaxing or resizing it with learned potentials"}, "ground_state": {"method": "r²SCAN", "program": "dft", "energy_above_hull_meV_per_atom": 0, "magnetic_order": "none"}, "notes_on_the_results": {"notes": ["Every transition is moved up by 0.98 eV, which makes the least direct gap 5.21 eV, as in HSE06. The band gap in HSE06 is 5.00 eV, and without phonons nothing is absorbed between the two.", "The transition across r²SCAN's least direct gap, at Γ, is forbidden or nearly so: its Kane energy 2|p|²/m is under 0.01 eV. The first transition at that point whose mean Kane energy is 1 eV or more lies 0.49 eV higher.", "Direct absorption that is under 1 per μm, but can still matter in a thick piece, begins at the least direct gap of 5.21 eV.", "Some polarisation reaches 1 per μm at 5.66 eV, and at 6.15 eV all of them do, a spread of 0.48 eV. By axis, it is first reached at 5.66 eV across c and 6.15 eV along c.", "Up to 12 eV, the mean ε₂, smoothed by 0.1 eV, has peaks of 5.8 at 7.6 eV and 6.6 at 9.9 eV.", "The onsets share the error of HSE06's gap. In our tests on crystals other than halides to which it gave 4 to 6 eV, HSE06 missed 14 measured band gaps by 0.4 eV on average, nearly always too narrow, and 28 edges of absorption by as much, either way."]}, "run_times": {"this_property": ["HSE06 single point with band energies (14 atoms, 36 k-points, bands at 2 k-points): 13 s on 16 vCPUs (AMD EPYC).", "r²SCAN single point with independent-particle optics (14 atoms, 64 k-points, 16-point k-mesh for the optics, 140 bands, k·p interpolation between the k-points): 42 s on 4 vCPUs (Intel Xeon).", "r²SCAN single point with independent-particle optics (14 atoms, 64 k-points, 1 k-point for the optics, 59 empty bands): 17 s on 4 vCPUs (Intel Xeon).", "Together these used 7.4 vCPU-minutes."]}}